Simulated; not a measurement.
{"formula": "Fe4CoGa2", "space_group": "R-3m", "property": "plasma frequency and Fermi velocity", "method": {"name": "r²SCAN", "program": "The DFT code and BoltzTraP2 26.3.1", "known_error": "In our tests on 28 metals, its plasma frequencies missed the measured ones by 13% in the median and were mostly too high, most of all in the magnets Fe and FeSn, at 1.7 and 2.6 times the measured."}, "notes": ["BoltzTraP2 interpolated the bands from 1887 irreducible k-points. The sums over the Fermi surface are at 300 K, without spin–orbit coupling. The plasma frequency is Drude's, unscreened. All electrons are taken to have one mean free path λ, which isn't calculated. Correlations that make electrons heavier are left out.", "These are the figures of the magnetic order that is given, and can change much with that order.", "The remaining notes are on the crystal's structure and ground state.", "r²SCAN puts the magnetic metals Cr, Fe and Co too low in energy beside many of their compounds, so one that has been made can seem unstable, most of all where that element is among its competing phases.", "r²SCAN can give a metal moments that are too large, or that the real one lacks, and can choose the wrong order."], "structure": {"cell": {"a": 4.099, "c": 17.492}, "sites": [["Fe", "6c", 0, 0, 0.137], ["Fe", "6c", 0, 0, 0.4326], ["Co", "3a", 0, 0, 0], ["Ga", "6c", 0, 0, 0.2812]], "relaxed_in": "r²SCAN", "starting_structure": "a calculated one from the Alexandria database"}, "values": {"plasma_frequency_eV": 5.98, "rms_fermi_velocity_1e5_m_per_s": 5.23, "resistivity_times_mean_free_path_1e-16_ohm_m2": 9.17, "lowest_plasma_frequency_eV": 5.48, "highest_plasma_frequency_eV": 6.22, "resistivity_times_mean_free_path_along_best_axis_1e-16_ohm_m2": 8.32, "resistivity_times_mean_free_path_along_worst_axis_1e-16_ohm_m2": 11.5, "spin_polarisation_of_current_percent": 74}, "ground_state": {"method": "r²SCAN", "program": "dft", "energy_above_hull_meV_per_atom": 64, "magnetic_order": "ferromagnetic"}, "notes_on_the_results": {"notes": ["The plasma frequency is 6.22 eV in the ab plane and 5.48 along c, with a root mean square of 5.98.", "The resistivity times λ is 8.32 × 10⁻¹⁶ Ω m² in the ab plane and 11.5 along c, with a harmonic mean of 9.17.", "The mean plasma frequency is 5.57 eV for the majority spin and 2.17 eV for the minority spin, which add in squares. In these sums the two spins have 0.17 and 0.43 states per eV and atom, with root-mean-square velocities of 9.10 and 2.24 × 10⁵ m/s. With one relaxation time, the current's spin polarisation is 74%, in favour of the majority spin."]}, "run_times": {"this_property": ["r²SCAN single point with band energies, 10 runs (7 atoms, 1,323 k-points, spin-polarised): from 11 s (bands at 331 k-points) to 19 s (bands at 629 k-points) on 16 vCPUs (AMD EPYC), summing to 2.5 min.", "BoltzTraP2, band interpolation and Boltzmann transport, 4 runs (7 atoms, 11 bands): from 19 s (264 irreducible k-points) to 31 s (1,887 irreducible k-points) on 4 vCPUs (AMD EPYC), summing to 95 s.", "Together these used 47 vCPU-minutes."]}}